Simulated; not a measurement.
{"series": "Capture at the (0/-1) level of As on an anion's site, in several hosts", "what_changes": "the host", "about": "These values are gathered from the members' own records, and the series may have further members that aren't given here. A pair of members is compared in the methods that have both. The methods disagree on it if two put it in opposite orders, each by more than any stated margin, and it's otherwise too close to tell if one is within that margin. Signs are counted likewise. A percentage is null where the mean size is within the margin. Agreement between methods doesn't show that they're right.", "quantities": [{"quantity": "the level above the valence band, in eV", "methods_and_checks": ["DFT, in supercells of 120 to 224 sites, with the screened hybrid HSE06, r²SCAN with 1/ε∞ of exact exchange (DD-r²SCAN), the middle-range hybrid HISS and plain r²SCAN. Each has its own band edges and its own curves, along the line between the two charges' minima. A small v is a vacancy. HSE06's levels passed their lab check, missing 55 measured ones, mostly in Si, Ge and GaN, by 0.13 eV on average (10% of the gap), while HISS's and r²SCAN's failed it. HSE06's differences within a host missed by 0.14 eV, nearly their own mean size, its only three in oxides were about 0.4 eV too shallow, and no gate oxide or silicon nitride was checked."], "members": [{"member": "As_Te in zinc-blende CdTe", "note": "0 is never the stable charge.", "DD-r²SCAN": 0.25}, {"member": "As_Se in zinc-blende ZnSe", "note": "Its own record has further notes.", "HSE06": 0.57, "DD-r²SCAN": 0.71, "HISS": 0.76, "r²SCAN": 0.3}, {"member": "As_O in wurtzite ZnO", "HSE06": 1.97, "DD-r²SCAN": 2.43, "HISS": 2.51}, {"member": "As_O in β-Ga₂O₃", "HSE06": 2.9, "DD-r²SCAN": 3.68, "HISS": 3.61, "r²SCAN": 2.1}, {"member": "As_O in monoclinic ZrO₂", "note": "Its own record has further notes. In As_O(0), As has left its site.", "HSE06": 3.38, "DD-r²SCAN": 3.77, "HISS": 3.98, "r²SCAN": 2.64}, {"member": "As_O in monoclinic HfO₂", "HSE06": 3.47, "DD-r²SCAN": 3.94, "HISS": 4.08, "r²SCAN": 2.74}, {"member": "As_N in β-Si₃N₄", "HSE06": 5.26, "DD-r²SCAN": 5.77, "HISS": 5.85, "r²SCAN": 4.55}, {"member": "As_O in α-quartz SiO₂", "note": "Its own record has further notes. ", "HSE06": 5.15, "DD-r²SCAN": 6.95, "HISS": 5.93, "r²SCAN": 4.28}, {"member": "As_O in α-Al₂O₃", "HSE06": 4.64, "DD-r²SCAN": 5.73, "HISS": 5.28, "r²SCAN": 3.91}]}, {"quantity": "the mean of the two charges' relaxation energies, in eV", "methods_and_checks": ["DFT, in supercells of 120 to 224 sites, with the screened hybrid HSE06, r²SCAN with 1/ε∞ of exact exchange (DD-r²SCAN), the middle-range hybrid HISS and plain r²SCAN. Each has its own band edges and its own curves, along the line between the two charges' minima. A small v is a vacancy. These missed their lab check: 20 in HSE06, mostly in GaN, were too large by 0.17 eV on average (53% of their mean), as an offset and not a factor, though changes within a host were good to 28%."], "members": [{"member": "As_Te in zinc-blende CdTe", "note": "0 is never the stable charge. HSE06's, DD-r²SCAN's and HISS's rest on an extended curve.", "HISS": 0.42}, {"member": "As_Se in zinc-blende ZnSe", "note": "Its own record has further notes. r²SCAN's rests on an extended curve.", "HSE06": 0.38, "DD-r²SCAN": 0.4, "HISS": 0.51, "r²SCAN": 0.2}, {"member": "As_O in wurtzite ZnO", "HSE06": 0.63, "DD-r²SCAN": 0.66, "HISS": 0.71, "r²SCAN": 0.52}, {"member": "As_O in β-Ga₂O₃", "HSE06": 1.06, "DD-r²SCAN": 1.15, "HISS": 1.18, "r²SCAN": 0.98}, {"member": "As_O in monoclinic ZrO₂", "note": "Its own record has further notes. In As_O(0), As has left its site.", "HSE06": 0.9, "DD-r²SCAN": 0.91, "HISS": 0.96}, {"member": "As_O in monoclinic HfO₂", "DD-r²SCAN": 0.96, "HISS": 0.99, "r²SCAN": 0.88}, {"member": "As_N in β-Si₃N₄", "note": "HSE06's, DD-r²SCAN's, HISS's and r²SCAN's rest on an extended curve.", "HSE06": 1.71, "DD-r²SCAN": 1.76, "HISS": 1.75, "r²SCAN": 1.69}, {"member": "As_O in α-quartz SiO₂", "note": "Its own record has further notes. ", "HSE06": 0.97, "DD-r²SCAN": 0.99, "HISS": 0.99, "r²SCAN": 0.95}, {"member": "As_O in α-Al₂O₃", "DD-r²SCAN": 1.22, "HISS": 1.23, "r²SCAN": 1.15}]}, {"quantity": "the classical barrier to capturing an electron, in eV, where the level is in the gap and the curves give one under 2.5", "methods_and_checks": ["DFT, in supercells of 120 to 224 sites, with the screened hybrid HSE06, r²SCAN with 1/ε∞ of exact exchange (DD-r²SCAN), the middle-range hybrid HISS and plain r²SCAN. Each has its own band edges and its own curves, along the line between the two charges' minima. A small v is a vacancy. These missed their lab check: half of 16 in HSE06 were 0.12 to 2.3 eV where the measured activation energy is under 0.09, so a high one doesn't show that the real capture is slow."], "members": [{"member": "As_Te in zinc-blende CdTe", "note": "0 is never the stable charge. DD-r²SCAN's rests on an extended curve."}, {"member": "As_Se in zinc-blende ZnSe", "note": "Its own record has further notes."}, {"member": "As_O in wurtzite ZnO", "HSE06": 0.0, "DD-r²SCAN": 0.03, "HISS": 0.02, "r²SCAN": 0.08}, {"member": "As_O in β-Ga₂O₃", "HSE06": 0.01, "HISS": 0.08, "r²SCAN": 0.0}, {"member": "As_O in monoclinic ZrO₂", "note": "Its own record has further notes. In As_O(0), As has left its site."}, {"member": "As_O in monoclinic HfO₂"}, {"member": "As_N in β-Si₃N₄", "note": "HSE06's, DD-r²SCAN's and r²SCAN's rest on an extended curve.", "DD-r²SCAN": 0.03}, {"member": "As_O in α-quartz SiO₂", "note": "Its own record has further notes. "}, {"member": "As_O in α-Al₂O₃"}]}, {"quantity": "the classical barrier to capturing a hole, in eV, where the level is in the gap and the curves give one under 2.5", "methods_and_checks": ["DFT, in supercells of 120 to 224 sites, with the screened hybrid HSE06, r²SCAN with 1/ε∞ of exact exchange (DD-r²SCAN), the middle-range hybrid HISS and plain r²SCAN. Each has its own band edges and its own curves, along the line between the two charges' minima. A small v is a vacancy. These missed their lab check: half of 16 in HSE06 were 0.12 to 2.3 eV where the measured activation energy is under 0.09, so a high one doesn't show that the real capture is slow."], "members": [{"member": "As_Te in zinc-blende CdTe", "note": "0 is never the stable charge. HSE06's, DD-r²SCAN's and HISS's rest on an extended curve.", "HSE06": 0.0, "DD-r²SCAN": 0.04, "HISS": 0.0}, {"member": "As_Se in zinc-blende ZnSe", "note": "Its own record has further notes. HSE06's, DD-r²SCAN's, HISS's and r²SCAN's rest on an extended curve.", "HSE06": 0.08, "r²SCAN": 0.03}, {"member": "As_O in wurtzite ZnO", "note": "HSE06's, DD-r²SCAN's, HISS's and r²SCAN's rest on an extended curve."}, {"member": "As_O in β-Ga₂O₃", "note": "HSE06's, DD-r²SCAN's, HISS's and r²SCAN's rest on an extended curve."}, {"member": "As_O in monoclinic ZrO₂", "note": "Its own record has further notes. In As_O(0), As has left its site. HSE06's and r²SCAN's rest on an extended curve."}, {"member": "As_O in monoclinic HfO₂", "note": "HSE06's and r²SCAN's rest on an extended curve."}, {"member": "As_N in β-Si₃N₄", "note": "HSE06's is over 2.5."}, {"member": "As_O in α-quartz SiO₂", "note": "Its own record has further notes. HSE06's is over 2.5."}, {"member": "As_O in α-Al₂O₃", "note": "HSE06's is over 2.5."}]}]}